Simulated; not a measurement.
{"material": "Hf0.5Zr0.5O2 with Al on 6.25% of the cation sites and compensating vacancies on 1.56% of the O sites, as a (111) film at 0% biaxial strain", "series": ["Fluorite oxides with 2 Al on cation sites and 1 anion vacancy, in a cell of 32 formula units, as a (111) film at 0% strain: the host changes", "Hf0.5Zr0.5O2 with 2 X on cation sites and 1 anion vacancy, in a cell of 32 formula units, as a (111) film at 0% strain: the element X changes", "Hf0.5Zr0.5O2 with 2n Al on cation sites and n anion vacancies, in a cell of 32 formula units, as a (111) film at 0% strain: the number n changes", "Hf0.5Zr0.5O2 with 2 Al on cation sites and 1 anion vacancy, in a cell of 32 formula units, as a (111) film: the strain changes"], "method": "Plane-wave PAW DFT in our DFT code, with static nuclei, in a neutral periodic cell of 32 formula units, Hf15Zr15Al2O63. Structures were searched with the learned potential PET-MAD, which also proposed the steps, and relaxed on r²SCAN+rVV10's forces at the k-point (¼, ¼, ¼). Values in r²SCAN, PBEsol and LDA are each relaxed again in that functional, on its own lattice, and HSE06's are single points on the r²SCAN+rVV10 structures. Energies, gaps and charges are taken on four k-points that include Γ, after a search for lower electronic states, which also tries spin in the main method, and in the others if the gap is narrow. A gap is between the last filled and the first empty level there, a defect's included. The smooth cutoff is centred at 570 eV, or 510 eV in HSE06. The film is a bulk cell with no surfaces, whose plane is held at this strain from the same composition's stress-free polar phase (positive is tensile). It can stretch and shear out of that plane. The polar phase's long axis is a, its polar and spacer layers alternate along b, and its polar axis is c. Space groups are those of the pure oxides. Each phase was tested for a plateau by relaxing its atoms further, towards 0.001 eV/Å, and then its cell if they moved, and any fall of over 0.5 meV per formula unit was kept. The cations are in one fixed quasi-random arrangement. Coordinations are Hoppe's effective ones, with their weighted bond lengths. PET-MAD tried each compensating vacancy or guest anion on each site in turn, separately in each stress-free phase. The search for the tetragonal phase leans against forms in which Hf and Zr lose their eighth bond, and of two searches for a sevenfold phase, one that keeps it whole is preferred to one that half collapses. Each rival phase is clamped to the same plane, in the lowest of the orientations that fit it best. The polar phase has the film's named orientation, and is listed again in its own lowest one, which is the fair match for its rivals. Lattices are in the first one's axes. The orientations that are tried follow the pure phase's shape and symmetry, so with dopants or vacancies an untried one can lie lower. The other methods keep the main one's orientations, which needn't be their lowest, as the functionals differ in how far they favour a denser one. A phase that wasn't found may last in an orientation that fits less well. Two cells' levels are lined up by the mean electrostatic potential at their O atoms. There is no vibrational, surface or interface energy.", "known_errors": ["The checks against measurements give mean differences, for r²SCAN+rVV10 unless another method is named. Our marks were set beforehand. A value's is in brackets, and changes between compositions or stresses have to be within 50% of their size, with 80% going the right way.", "The polar phase's lattice constants, against measured ones of HfO2 with Ce, Y or Zr and of ZrO2: 0.6% off on 16 values (mark 1%). This met our marks.", "The HSE06 gap, against a film of Hf0.5Zr0.5O2: 6% too high on 1 value (mark 10%). This met our marks.", "The tetragonal phase's energy over the monoclinic's at 0 K, against the heats of that change in hot HfO2 and ZrO2: 28% too high on 2 values (mark 30%); the change is 98% off. This missed our marks.", "Whether the dopants with which one lab found a high remanent polarisation (Y, La, Sr, Ba, Nd, Sm and Er) favour polar over monoclinic HfO2, at 6.25%, more than those with a low one (Al, Ga, In, Mg, Co and Ni): 42 of 42 pairs go the right way. This met our marks. The order within either group wasn't tested.", "Which way HfO2's phases move with more Y, Sr, Ba, Mg or Ce, against experiment: 5 of 6 go the right way. This met our marks. The wrong one is Mg's.", "Other dopants weren't checked, nor the effects of vacancies or strain.", "VASP's r²SCAN+rVV10 differs by 6% on 23 energies (of 36 meV per formula unit on average).", "In undoped crystals, on 33 energies (of 47 meV per formula unit on average), the differences from the RPA are 6% for r²SCAN+rVV10, 33% for r²SCAN, 13% for PBEsol, 35% for LDA and 50% for HSE06.", "A doped cell's stress-free phases are searched twice, the second time harder. So a lower form may remain.", "Another quasi-random arrangement of the dopants changed 84 energies between phases by 24% on average, and 28 meV per formula unit at most."], "doubts": ["Some of these results are doubtful; see the notes after them."], "energy_over_the_polar_phase_meV_per_formula_unit": {"antipolar orthorhombic (Pbca)": {"r²SCAN": 3.3, "PBEsol": -0.5, "LDA": -2.8, "HSE06": 7.1, "methods_agree_on_the_sign": "no"}, "tetragonal (P4₂/nmc)": {"methods_agree_on_the_sign": "yes"}, "best-oriented polar": {"r²SCAN+rVV10": 0.0, "r²SCAN": 0.0, "PBEsol": 0.0, "LDA": 0.0, "HSE06": 0.0, "methods_agree_on_the_sign": "too close to tell"}}, "lowest_of_these": {"r²SCAN+rVV10": "antipolar or polar or best-oriented polar (within 2 meV)", "r²SCAN": "polar or best-oriented polar (within 2 meV)", "PBEsol": "antipolar or polar or best-oriented polar (within 2 meV)", "LDA": "antipolar", "HSE06": "polar or best-oriented polar (within 2 meV)"}, "changes": {"from": "Hf0.5Zr0.5O2 with Al on 6.25% of the cation sites and compensating vacancies on 1.56% of the O sites, stress-free", "the antipolar orthorhombic (Pbca) phase's energy over that of the polar phase in the film's named orientation, in meV per formula unit": {"r²SCAN+rVV10": -1.2, "r²SCAN": -1.0, "PBEsol": -1.1, "LDA": -1.2, "HSE06": -0.9, "methods_agree_on_the_sign": "too close to tell"}, "the tetragonal (P4₂/nmc) phase's energy over that of the polar phase in the film's named orientation, in meV per formula unit": {"r²SCAN+rVV10": 2.0, "HSE06": -0.5, "methods_agree_on_the_sign": "too close to tell", "note": "The other case's record lists a doubt on this."}, "the polar phase's gap, in eV": {"r²SCAN+rVV10": 0.0, "r²SCAN": 0.0, "PBEsol": 0.0, "LDA": 0.01, "HSE06": 0.01, "methods_agree_on_the_sign": "too close to tell"}, "the polar phase's last filled and first empty levels, in eV": {"HSE06": [0.0, 0.0]}}, "phases": {"polar orthorhombic (Pca2₁)": {"search": "PET-MAD relaxed 17 starts, of which 17 kept this phase, and r²SCAN+rVV10 refined 1.", "r²SCAN+rVV10": {"a_b_c_A": [5.244, 5.022, 5.043], "volume_per_cation_site_A3": 33.21, "by_element": {"Al": {"coordination": 5.0, "bond_A": 1.898, "bader_charge_e": 2.59}, "Hf": {"coordination": 6.6, "bond_A": 2.126, "bader_charge_e": 2.73}, "Zr": {"coordination": 6.5, "bond_A": 2.134, "bader_charge_e": 2.69}, "O": {"coordination": 3.3, "bond_A": 2.113, "bader_charge_e": -1.37}}, "mean_anion_shifts_from_fluorite_A": {"tetragonal_along_a": 0.354, "polar_along_c": 0.235, "antipolar_along_c": 0.245}, "mean_stress_in_the_plane_GPa": -0.1, "rms_shift_from_the_pure_phase_A": 0.16}, "r²SCAN": {"a_b_c_A": [5.266, 5.032, 5.058]}, "PBEsol": {"a_b_c_A": [5.233, 5.017, 5.036]}, "LDA": {"a_b_c_A": [5.178, 4.983, 4.993], "angles_deg": [90.1, 90.1, 89.9]}, "gap_eV": {"r²SCAN+rVV10": 4.05, "r²SCAN": 4.07, "PBEsol": 3.6, "LDA": 3.62, "HSE06": 5.18}, "lowest_sites_found": [{"what": "anion vacancy", "bonded_sites": ["Al", "Zr", "Zr"], "nearest_dopant_A": 2.1}]}, "monoclinic (P2₁/c)": {"search": "PET-MAD relaxed 26 starts, of which 26 kept this phase, and r²SCAN+rVV10 refined 4.", "not_found": "In r²SCAN+rVV10 it relaxed to a structure nearer to the Pbcn phase. It ended 0.34 Å rms from the pure Pbcn phase, with 1 atom over 0.7 Å from its sites, and 50% of the way to the monoclinic phase. That end lies at +18.0 meV per formula unit from the polar phase."}, "antipolar orthorhombic (Pbca)": {"search": "PET-MAD relaxed 22 starts, of which 22 kept this phase, and r²SCAN+rVV10 refined 4.", "r²SCAN+rVV10": {"a_b_c_A": [5.219, 4.992, 5.056], "angles_deg": [90.3, 90.2, 90.5], "volume_per_cation_site_A3": 32.93, "by_element": {"Al": {"coordination": 4.9, "bond_A": 1.907, "bader_charge_e": 2.59}, "Hf": {"coordination": 6.8, "bond_A": 2.131, "bader_charge_e": 2.73}, "Zr": {"coordination": 6.6, "bond_A": 2.14, "bader_charge_e": 2.68}, "O": {"coordination": 3.3, "bond_A": 2.117, "bader_charge_e": -1.37}}, "mean_stress_in_the_plane_GPa": 0.0}, "r²SCAN": {"a_b_c_A": [5.231, 5.007, 5.07], "angles_deg": [90.2, 90.3, 90.6]}, "PBEsol": {"a_b_c_A": [5.212, 4.987, 5.051], "angles_deg": [90.2, 90.1, 90.5]}, "LDA": {"a_b_c_A": [5.169, 4.947, 5.008], "angles_deg": [90.3, 90.1, 90.4]}, "gap_eV": {"r²SCAN+rVV10": 4.19, "r²SCAN": 4.23, "PBEsol": 3.69, "LDA": 3.66, "HSE06": 5.34}, "last_filled_and_first_empty_levels'_shifts_from_the_polar_phase_eV": {"HSE06": [0.01, 0.17]}, "lowest_sites_found": [{"what": "anion vacancy", "bonded_sites": ["Al", "Zr", "Zr"], "nearest_dopant_A": 2.1}]}, "tetragonal (P4₂/nmc)": {"search": "PET-MAD relaxed 19 starts, of which 19 kept this phase, and r²SCAN+rVV10 refined 4.", "r²SCAN+rVV10": {"a_b_c_A": [5.076, 5.066, 5.198], "angles_deg": [87.9, 90.2, 91.4], "volume_per_cation_site_A3": 33.38, "by_element": {"Al": {"coordination": 4.0, "bond_A": 1.81, "bader_charge_e": 2.58}, "Hf": {"coordination": 6.2, "bond_A": 2.118, "bader_charge_e": 2.73}, "Zr": {"coordination": 6.6, "bond_A": 2.152, "bader_charge_e": 2.7}, "O": {"coordination": 3.1, "bond_A": 2.108, "bader_charge_e": -1.37}}, "mean_stress_in_the_plane_GPa": 2.1, "rms_shift_from_the_pure_phase_A": 0.23, "share_of_Hf_and_Zr_with_eight_bonds_of_those_that_vacancies_allow": 0.61}, "r²SCAN": {"a_b_c_A": [5.093, 5.084, 5.234], "angles_deg": [87.5, 90.0, 91.3]}, "PBEsol": {"a_b_c_A": [5.068, 5.061, 5.186], "angles_deg": [87.9, 90.2, 91.3]}, "LDA": {"a_b_c_A": [5.026, 5.018, 5.12], "angles_deg": [88.2, 90.4, 91.3]}, "gap_eV": {"r²SCAN+rVV10": 4.55, "r²SCAN": 4.54, "PBEsol": 4.05, "LDA": 4.06, "HSE06": 5.69}, "last_filled_and_first_empty_levels'_shifts_from_the_polar_phase_eV": {"HSE06": [-0.12, 0.39]}, "lowest_sites_found": [{"what": "anion vacancy", "bonded_sites": ["Al", "Hf", "Hf", "Hf"], "nearest_dopant_A": 2.3}]}, "best-oriented polar": {"search": "PET-MAD relaxed 22 starts, of which 22 kept this phase, and r²SCAN+rVV10 refined 4.", "r²SCAN+rVV10": {"a_b_c_A": [5.244, 5.022, 5.043], "volume_per_cation_site_A3": 33.21, "by_element": {"Al": {"coordination": 5.0, "bond_A": 1.898, "bader_charge_e": 2.59}, "Hf": {"coordination": 6.6, "bond_A": 2.126, "bader_charge_e": 2.73}, "Zr": {"coordination": 6.5, "bond_A": 2.134, "bader_charge_e": 2.69}, "O": {"coordination": 3.3, "bond_A": 2.113, "bader_charge_e": -1.37}}, "mean_stress_in_the_plane_GPa": -0.1}, "r²SCAN": {"a_b_c_A": [5.266, 5.032, 5.058]}, "PBEsol": {"a_b_c_A": [5.233, 5.017, 5.036]}, "LDA": {"a_b_c_A": [5.178, 4.983, 4.993], "angles_deg": [90.1, 90.1, 89.9]}, "gap_eV": {"r²SCAN+rVV10": 4.05, "r²SCAN": 4.07, "PBEsol": 3.6, "LDA": 3.62, "HSE06": 5.18}, "last_filled_and_first_empty_levels'_shifts_from_the_polar_phase_eV": {"HSE06": [0.0, 0.0]}}, "non-polar orthorhombic (Pbcn)": {"not_found": "It wasn't found without stress, so it wasn't tried as a film."}}, "r²SCAN+rVV10_structure_of_the_polar_phase": {"cell_A": [[10.488, 0.007, -0.016], [0.008, 10.044, -0.016], [0.008, 0.007, 10.087]], "fractional_positions": {"Al": "0.9990 0.0016 0.0074; 0.2180 0.4962 0.2700", "Hf": "0.0154 0.0067 0.5006; 0.9845 0.2315 0.7582; 0.0128 0.5040 0.5021; 0.9966 0.7465 0.2483; 0.2647 0.2425 0.4996; 0.2622 0.7331 0.4866; 0.4856 0.2513 0.2528; 0.4811 0.2473 0.7516; 0.5252 0.5117 0.9955; 0.5147 0.5081 0.4950; 0.4900 0.7419 0.2493; 0.7295 0.0092 0.7487; 0.7646 0.2420 0.9984; 0.7674 0.2404 0.4996; 0.7719 0.7481 0.9985", "Zr": "0.9875 0.2386 0.2456; 0.0213 0.5075 0.0048; 0.9827 0.7462 0.7494; 0.2350 0.0100 0.2446; 0.2423 0.0102 0.7464; 0.2659 0.2576 0.0176; 0.2324 0.5092 0.7448; 0.2715 0.7277 0.0136; 0.5079 0.0109 0.9982; 0.5137 0.0085 0.4959; 0.4777 0.7420 0.7417; 0.7360 0.0097 0.2443; 0.7418 0.5077 0.2496; 0.7361 0.5100 0.7455; 0.7651 0.7423 0.4958", "O": "0.1373 0.1472 0.1301; 0.1154 0.1398 0.3800; 0.1368 0.1463 0.6316; 0.0978 0.0875 0.8831; 0.0736 0.4060 0.1825; 0.1817 0.4069 0.4293; 0.0640 0.4058 0.6814; 0.1820 0.4078 0.9206; 0.1556 0.6245 0.1384; 0.1120 0.6338 0.3750; 0.1322 0.6432 0.6236; 0.1191 0.6581 0.8830; 0.0838 0.8950 0.1311; 0.1717 0.8954 0.4052; 0.0735 0.9059 0.6722; 0.3882 0.1177 0.1290; 0.3636 0.1053 0.3761; 0.3841 0.1073 0.6277; 0.3518 0.1231 0.8785; 0.3185 0.3611 0.1887; 0.4347 0.3365 0.4346; 0.3169 0.3436 0.6757; 0.4356 0.3475 0.9308; 0.4086 0.6256 0.1089; 0.3570 0.5980 0.3570; 0.3814 0.6064 0.6145; 0.3680 0.6068 0.8691; 0.3282 0.8498 0.1713; 0.4294 0.8369 0.4241; 0.3132 0.8425 0.6607; 0.3889 0.8675 0.9053; 0.6357 0.1463 0.1231; 0.6160 0.1460 0.3732; 0.6335 0.1458 0.6245; 0.6046 0.1431 0.8748; 0.5720 0.4120 0.1766; 0.6828 0.4088 0.4296; 0.5655 0.4129 0.6786; 0.6890 0.4111 0.9251; 0.6504 0.6435 0.1236; 0.6152 0.6416 0.3723; 0.6309 0.6453 0.6206; 0.6154 0.6515 0.8725; 0.5705 0.9073 0.1704; 0.6788 0.9081 0.4226; 0.5637 0.9100 0.6755; 0.6721 0.9072 0.9252; 0.8911 0.0987 0.1136; 0.8659 0.1050 0.3720; 0.8858 0.1039 0.6228; 0.8483 0.1173 0.8666; 0.8212 0.3388 0.1752; 0.9307 0.3401 0.4260; 0.8201 0.3393 0.6785; 0.9410 0.3360 0.9340; 0.8990 0.6138 0.1263; 0.8679 0.6079 0.3747; 0.8827 0.6072 0.6243; 0.8677 0.6103 0.8766; 0.8260 0.8435 0.1769; 0.9322 0.8442 0.4216; 0.8164 0.8439 0.6738; 0.9313 0.8590 0.9216"}}, "notes_on_the_results": {"doubts": ["The cell that is listed as tetragonal is so only on average. It has distorted with the cell's own period, and only 61% of the Hf and Zr that could have eight bonds keep them. An undistorted tetragonal phase would lie higher."]}, "run_times": ["one phase's search with PET-MAD, and its r²SCAN+rVV10 relaxations in our DFT code, 5 runs (95 atoms): 831 to 2,025 s each on 4 vCPUs (AMD EPYC).", "one phase's search with PET-MAD, and its r²SCAN+rVV10 relaxations in our DFT code, 5 runs (95 atoms): 923 to 1,705 s each on 8 vCPUs (AMD EPYC).", "tighter r²SCAN+rVV10 relaxations of the phases in our DFT code, 5 runs (95 atoms): 47 to 231 s each on 8 vCPUs (AMD EPYC, Intel Xeon).", "one phase's r²SCAN+rVV10 relaxations in our DFT code as a clamped film, with starts and steps from PET-MAD, 5 runs (95 atoms): 227 to 794 s each on 8 vCPUs (AMD EPYC, Intel Xeon).", "r²SCAN+rVV10 single points in our DFT code, with a search for lower electronic states and Bader charges (95 atoms): 1,861 s on 8 vCPUs (AMD EPYC).", "the phases, bands and saddle relaxed again in r²SCAN, in our DFT code, with steps from PET-MAD (95 atoms): 2,921 s on 8 vCPUs (Intel Xeon).", "tighter r²SCAN relaxations of the phases in our DFT code (95 atoms): 546 s on 8 vCPUs (Intel Xeon).", "r²SCAN single points in our DFT code, with a search for lower electronic states (95 atoms): 709 s on 8 vCPUs (Intel Xeon).", "the phases, bands and saddle relaxed again in PBEsol, in our DFT code, with steps from PET-MAD (95 atoms): 1,850 s on 8 vCPUs (AMD EPYC).", "tighter PBEsol relaxations of the phases in our DFT code (95 atoms): 289 s on 8 vCPUs (Intel Xeon).", "PBEsol single points in our DFT code, with a search for lower electronic states (95 atoms): 258 s on 8 vCPUs (AMD EPYC).", "the phases, bands and saddle relaxed again in LDA, in our DFT code, with steps from PET-MAD (95 atoms): 3,154 s on 8 vCPUs (AMD EPYC).", "tighter LDA relaxations of the phases in our DFT code (95 atoms): 217 s on 8 vCPUs (Intel Xeon).", "LDA single points in our DFT code, with a search for lower electronic states (95 atoms): 464 s on 8 vCPUs (Intel Xeon).", "HSE06 single points in our DFT code, with a search for lower electronic states (95 atoms): 3,847 s on 16 vCPUs (Intel Xeon).", "r²SCAN+rVV10 single points in our DFT code, with a search for lower electronic states (95 atoms): 199 s on 8 vCPUs (AMD EPYC).", "HSE06 single points in our DFT code, with a search for lower electronic states, 2 runs (95 atoms): 14 to 73 s each on one H100."]}